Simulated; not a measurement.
{"molecule": "SbCl", "what": "The cross section and rate for the ionisation of antimony monochloride by electrons, with its polarisability, in the gas", "formula": "ClSb", "about": "Each species is calculated as one molecule in vacuum, in its lowest form found. Molecules are chosen to fill series, and some have never been made.", "series": ["The ions of MCl, in the gas", "The ions of SbX, in the gas", "The ions of SbOₙCl, in the gas", "The ions of SbHₙCl, in the gas", "The ions of SbFₙCl, in the gas", "The ions of SbClₙ, in the gas", "The ions of SbClBrₙ, in the gas"], "method": {"structure": "The lowest form found of the neutral, a triplet, from starts that the learned potential OrbMol-v2 proposed. It was relaxed in ωB97X-D3(BJ), in PySCF.", "cross_section": "The binary-encounter-Bethe (BEB) model of Kim and Rudd (Phys. Rev. A 50, 3954), a formula with no fitted constant, on the binding and kinetic energies of Hartree–Fock orbitals from PySCF 2.15.1. Those are in def2-TZVP. The level with the largest share (93%) of the orbital that ωB97X-D3(BJ)'s ion lacks is moved to ωB97M-V's vertical ionisation energy, as is any that lies above that, and the others keep Hartree–Fock's energies, which are often too deep. The rates depend strongly on those levels, so they're rougher than the peak. It's the total over all the ions that a collision gives, but leaves out excitation followed by autoionisation. Orbitals of like energies are listed together. Atoms beyond Ne have that basis uncontracted, and SBKJC core potentials, after Huo and Kim (Chem. Phys. Lett. 319, 576). Ionisation from those cores is left out.", "on_G₀W₀'s_levels": "The same sum, on ωB97X-D3(BJ)'s orbitals in that basis, with their binding energies from PySCF's G₀W₀ (density-fitted, by analytic continuation), and with no level moved. Each estimates a band of the photoelectron spectrum, without spin–orbit coupling, though beyond about 20 eV a real band often breaks up into satellites. Levels that DFT puts deeper than 40 eV only keep DFT's energies, and are marked so. A level's make-up is Löwdin's, in the free atoms' orbitals. Each spin has levels of its own, which only roughly stand for the ion's multiplets.", "dipole_and_polarisability": "ωB97M-V without its VV10 term, in PySCF, with all electrons in x2c-TZVPPall and diffuse functions. The polarisability is the electronic part alone, from the dipole in small static fields."}, "checks_against_measurements": ["On 13 measured peak cross sections of main-group molecules (etchants, CO2 and halides of Si, Ga, Ge and Sn), BEB on Hartree–Fock's levels is off by a mean of 1.54 Å² (20.6%), and it misses the limits that were set beforehand (20% in values, 50% in their differences, and 85% of those with the right sign). Its mean signed error is -9.8%, and its largest is 3.71 Å². Its differences between related molecules are 38% off, and 10 of the 11 that are clearly not zero have the right sign. On those 13, BEB on G₀W₀'s levels is off by 22.7%, and misses the limits too. On 7 more (alcohols, oxides of nitrogen and C2H2), which are too few to judge, the two are off by 12.5% and 20.6%, or 16.1% and 19.5% with a rough value for SiMe4.", "The rates, and the cross sections away from the peak, aren't checked.", "On 240 measured photoelectron bands up to 20 eV, of 50 small closed-shell molecules with no metal (matched in order), G₀W₀ is off by a mean of 0.24 eV (1.6%) and at most 1.0 eV, which passes the limit of 3% that was set beforehand. On 58 measured first bands of closed shells, many with heavy atoms, G₀W₀ is off by a mean of 0.15 eV (1.3%) and at most 0.5 eV, which passes the limit of 3% that was set beforehand. Radicals' aren't checked.", "On 16 measured polarisabilities (of hydrides, halides, three metallocenes and OsO4), ωB97M-V is off by a mean of 0.31 Å³ (3.6%), which passes the limit of 6% that was set beforehand, as do its trends. It had no case like this one, so this counts as unchecked."], "vertical_ionisation_energy_eV": {"ωB97M-V": 8.43, "PBE0-D3(BJ)": 8.48, "r²SCAN-D4": 8.52, "B2GP-PLYP-D3(BJ)": 8.39, "CCSD(T)": 8.42}, "Hartree–Fock_orbitals_[binding_eV,kinetic_eV,electrons]": [[9.0, 12.8, 2, "moved to the ionisation energy"], [11.9, 16.2, 1], [12.4, 21.7, 2], [13.1, 20.1, 3], [16.9, 13.0, 1], [20.0, 10.0, 1], [29.3, 13.8, 2]], "BEB_cross_section_Å²": {"10 eV": 0.514, "12 eV": 1.13, "15 eV": 2.51, "20 eV": 4.56, "30 eV": 6.89, "50 eV": 8.2, "70 eV": 8.09, "100 eV": 7.42, "200 eV": 5.41, "500 eV": 2.97, "1000 eV": 1.75}, "its_peak": {"eV": 56, "Å²": 8.24}, "BEB_rate_coefficient_for_Maxwellian_electrons_m³_per_s": {"kT = 2 eV": {"value": 6e-16, "with_the_methods'_highest_and_lowest_ionisation_energies": [5.7e-16, 6.1e-16]}, "kT = 3 eV": {"value": 3.6e-15, "with_the_methods'_highest_and_lowest_ionisation_energies": [3.5e-15, 3.7e-15]}, "kT = 5 eV": {"value": 1.8e-14, "with_the_methods'_highest_and_lowest_ionisation_energies": [1.8e-14, 1.8e-14]}, "kT = 10 eV": {"value": 7.5e-14, "with_the_methods'_highest_and_lowest_ionisation_energies": [7.4e-14, 7.5e-14]}}, "on_G₀W₀'s_levels": {"G₀W₀_levels_[binding_eV,kinetic_eV,electrons,make-up]": [[8.7, 13.1, 2, "85% Sb 5p"], [11.8, 21.5, 2, "93% Cl 3p"], [11.9, 17.9, 1, "52% Cl 3p, 24% Sb 5s"], [12.3, 20.6, 2, "86% Cl 3p"], [12.6, 19.4, 1, "62% Cl 3p, 22% Sb 5p"], [16.3, 11.7, 1, "66% Sb 5s, 27% Cl 3p"], [17.7, 10.3, 1, "77% Sb 5s"], [24.9, 13.8, 2, "86% Cl 3s"]], "BEB_cross_section_Å²": {"10 eV": 0.383, "12 eV": 0.973, "15 eV": 2.53, "20 eV": 4.71, "30 eV": 7.21, "50 eV": 8.59, "70 eV": 8.47, "100 eV": 7.76, "200 eV": 5.65, "500 eV": 3.1, "1000 eV": 1.82}, "its_peak": {"eV": 56, "Å²": 8.63}, "BEB_rate_coefficient_for_Maxwellian_electrons_m³_per_s": {"kT = 2 eV": 5.3e-16, "kT = 3 eV": 3.4e-15, "kT = 5 eV": 1.8e-14, "kT = 10 eV": 7.7e-14}, "agreement": "Its first level, at 8.71 eV, is 1% above ωB97M-V's vertical ionisation energy without its spin–orbit shift. Its peak is 5% above that on Hartree–Fock's levels, and its rate at kT = 3 eV is 5% below theirs."}, "in_ωB97M-V": {"dipole_moment_D": 2.08, "mean_polarisability_Å³": 8.45}, "atoms_in_ωB97X-D3(BJ)_Å": "Sb 0.000 0.000 0.000; Cl 1.473 -0.529 -1.722", "run_times": ["ωB97X-D3(BJ) relaxations of a neutral species, with its vibrations, and its single points in four functionals and with spin–orbit coupling, and its ions at that structure, its Hartree–Fock orbitals and its dipole in small fields, in PySCF (2 atoms): 108 s on 4 vCPUs (AMD EPYC).", "ωB97X-D3(BJ) single points of a neutral and its cation, with the neutral's Hartree–Fock orbitals and G0W0 levels, in PySCF (2 atoms): 19 s on 4 vCPUs (AMD EPYC)."]}